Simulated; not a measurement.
{"formula": "Ba4SnS5", "space_group": "I4", "property": "relaxed structure and formation energy", "method": {"name": "r²SCAN+rVV10", "program": "dft", "known_error": "On compounds with a large volume per atom in our tests, it missed measured formation enthalpies by 0.06 eV per atom and volumes by 1.7% on average. Its competing phases and elements may have used any of our builds. Put on one zero, their energies agreed within 0.13 meV per atom in nine of ten, but about one magnetic run in fifty ended in another state."}, "notes": ["A learned potential took the relaxation's first steps, and DFT finished it. No distortion of lower symmetry was looked for, except any that an order of spins or orbitals brings, so the crystal may be unstable against one.", "The values with spin–orbit coupling rest on a further run, with no atom moved. All the others leave it out.", "The hull is built from a list of measured and predicted phases of these elements, in the same method. Most of those were relaxed by a learned potential and then loosely by DFT, which in a few left the potential's cell as it was.", "A label such as S1 counts that element's sites, in the structure's order.", "The formation energy is relative to bcc Ba, grey Sn and orthorhombic S₈.", "Our list of phases has no other structure of this formula, so none was compared.", "The gap in r²SCAN+rVV10 is typically 20 to 30% too narrow, by our tests."], "values": {"formation_energy_eV_per_atom": -2.04, "energy_above_hull_meV_per_atom": 41, "cohesive_energy_eV_per_atom": 4.82, "band_gap_eV": 2.05, "gap_is_direct": false, "least_direct_gap_eV": 2.41, "density_g_per_cm3": 4.39, "volume_Å3_per_atom": 31.3, "magnetic_order": "none", "formation_energy_with_spin_orbit_eV_per_atom": -2.039, "band_gap_with_spin_orbit_eV": 2.05, "least_direct_gap_with_spin_orbit_eV": 2.4, "dimensions_of_bonding": 3, "is_polar": true, "nearest_neighbours_Å": {"Sn–S": 2.54, "Ba–S": 3.14}, "neighbours": {"Ba": "6 S at 3.14 to 3.21 Å [BaS₆ octahedron, angles 79 to 99°]", "Sn": "5 S (1 at 2.54 and 4 at 3.07 Å) [SnS₅ square pyramid]", "S1": "1 Sn at 2.54 Å and 4 Ba at 3.17 Å", "S2": "1 Sn at 3.07 Å and 5 Ba at 3.14 to 3.21 Å"}, "lowest_mixture_of_other_formulas": [{"formula": "BaS", "space_group": "Fm-3m", "share_of_atoms": 0.6, "formation_energy_eV_per_atom": -2.448, "structure_is_from": "the Materials Project"}, {"formula": "BaSnS2", "space_group": "P2_1/c", "share_of_atoms": 0.4, "formation_energy_eV_per_atom": -1.53, "structure_is_from": "the Materials Project"}], "energy_above_that_mixture_meV_per_atom": 41}, "structure": {"cell": {"a": 9.921, "c": 6.36}, "sites": [["Ba", "8c", 0.1002, 0.2979, 0], ["Sn", "2a", 0, 0, 0.4881], ["S", "2a", 0, 0, 0.0888], ["S", "8c", 0.0968, 0.2942, 0.499]], "relaxed_in": "r²SCAN+rVV10", "before_relaxation": {"source": "a calculated one from the Alexandria database", "space_group": "I4", "cell": {"a": 10.038, "c": 6.424}, "sites": [["Ba", "8c", 0.1012, 0.2987, 0], ["Sn", "2a", 0, 0, 0.4771], ["S", "2a", 0, 0, 0.0743], ["S", "8c", 0.097, 0.294, 0.4984]]}}, "notes_on_the_results": {"notes": ["Through its 6 S, Ba shares edges with 9 Ba and 2 Sn, and corners with 5 Ba (Ba–S–Ba 159 to 178°) and 2 Sn. Through its 5 S, Sn shares edges with 8 Ba, and corners with 8 Ba.", "The relaxed crystal is itself among the listed phases, one from Alexandria.", "No moments survive from a start with parallel spins.", "The band gap is indirect, from the zone-boundary point k = (0.5, 0, 0.5) to the zone-boundary point k = (1, 0, 0). The least direct gap lies at the zone-boundary point k = (1, 0, 0). Here k is in the reciprocal axes of the conventional cell."]}, "run_times": {"relaxation_and_ground_state": ["The learned potential PET-MAD, first guess at the structure, which DFT may not use (10 atoms): 12 s on 4 vCPUs (AMD EPYC).", "r²SCAN+rVV10 single point, 3 runs (10 atoms): from 7 s (3×3×3 k-mesh) to 20 s (160 k-points) on 4 vCPUs (AMD EPYC), summing to 41 s.", "r²SCAN+rVV10 relaxation (10 atoms, 32 k-points, 6 steps): 13 s on 4 vCPUs (AMD EPYC).", "r²SCAN+rVV10 single point with band energies (10 atoms, 32 k-points, bands at 46 k-points): 10 s on 16 vCPUs (AMD EPYC).", "r²SCAN+rVV10 single point with band energies (10 atoms, 32 k-points, bands at 36 k-points): 20 s on 4 vCPUs (AMD EPYC).", "r²SCAN+rVV10+SOC single point with band energies (10 atoms, 3×3×3 k-mesh, bands at 9 k-points): 9 s on 16 vCPUs (AMD EPYC).", "Together these used 11 vCPU-minutes."]}}